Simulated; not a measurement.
{"formula": "Cu6AsSe2", "space_group": "C2/c", "property": "electric field gradients and quadrupole couplings", "method": {"name": "r²SCAN", "program": "dft", "known_error": "In our tests on 74 crystals, 83 quadrupole couplings of various elements lay typically 10% from the measured ones, and within 25% four times in five, though small ones can be far off."}, "notes": ["The gradients are for atoms at rest. Vzz is the tensor's principal value of largest size. A coupling is the size of eQVzz/h, for the isotope's tabulated quadrupole moment Q (Stone, IAEA, INDC(NDS)-0833, 2021). A site's number counts its element's sites in the structure's order."], "caution": "Some of these results are doubtful; see the notes after them.", "structure": {"cell": {"a": 14.037, "b": 6.057, "c": 7.933, "beta": 121.28}, "sites": [["Cu", "8f", 0.0319, 0.1643, 0.1207], ["Cu", "8f", 0.1076, 0.1679, 0.8907], ["Cu", "8f", 0.1258, 0.4778, 0.6112], ["As", "4e", 0, 0.4963, 0.25], ["Se", "8f", 0.1785, 0.085, 0.6725]], "relaxed_in": "r²SCAN", "starting_structure": "a calculated one from the Alexandria database"}, "values": {"sites": {"Cu1": {"Vzz_1e21_V_per_m2": -2.15, "asymmetry": 0.91, "Vzz_axis": "towards a neighbouring As", "isotope": "63Cu", "quadrupole_coupling_size_MHz": 11.5, "highest_NQR_line_MHz": 6.47}, "Cu2": {"Vzz_1e21_V_per_m2": 4.58, "asymmetry": 0.27, "Vzz_axis": "at 80° to its shortest bond (to As)", "isotope": "63Cu", "quadrupole_coupling_size_MHz": 24.4, "highest_NQR_line_MHz": 12.3}, "Cu3": {"Vzz_1e21_V_per_m2": 1.62, "asymmetry": 1.0, "isotope": "63Cu", "quadrupole_coupling_size_MHz": 8.64, "highest_NQR_line_MHz": 4.99}, "As": {"Vzz_1e21_V_per_m2": 8.89, "asymmetry": 0.5, "isotope": "75As", "quadrupole_coupling_size_MHz": 66.9, "highest_NQR_line_MHz": 34.8}, "Se": {"Vzz_1e21_V_per_m2": 11.2, "asymmetry": 0.77}}}, "ground_state": {"method": "r²SCAN", "program": "dft", "energy_above_hull_meV_per_atom": 70, "magnetic_order": "none"}, "notes_on_the_results": {"notes": ["By Löwdin's projections, Cu1's d orbitals hold 9.78 electrons, and dxy + dx²−y² − (dxz + dyz)/2 − dz² is +0.07, with z along the axis of Vzz; Cu2's d orbitals hold 9.78 electrons, and dxy + dx²−y² − (dxz + dyz)/2 − dz² is −0.05, with z along the axis of Vzz; Cu3's d orbitals hold 9.76 electrons, and dxy + dx²−y² − (dxz + dyz)/2 − dz² is +0.02, with z along the axis of Vzz. These counts move charge from anions to cations, so they compare only between sites with like neighbours, and to about 0.03 electron. A positive imbalance makes Vzz more positive, but uneven p orbitals, which aren't counted, often outweigh it.", "At As and Se, a coarser mesh of k-points may change the gradient by up to a quarter, or by 0.04 × 10²¹ V/m² where it is small.", "Where the asymmetry is near 1, Vzz's sign and axis say little."]}, "run_times": {"this_property": ["r²SCAN single point with electric field gradients, 2 runs (18 atoms): 37 s (320 k-points) and 78 s (768 k-points) on 16 vCPUs (Intel Xeon).", "r²SCAN single point (18 atoms, 320 k-points): 67 s on 16 vCPUs (Intel Xeon).", "Together these used 49 vCPU-minutes."]}}